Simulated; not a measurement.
{"step": "MoOCl3* → MoOCl2* + Cl*", "covered_by": "Al*, 16 in the cell, or 14.3 a nm²", "face": "Mo(110)", "about": "Part of a network of reactions for the thermal atomic layer deposition of Mo on itself. The slab was cut from the crystal at rev-vdW-DF2's lattice (a = 3.149 Å), and is 6.7 Å thick, with its lowest 50% of atoms held. In rev-vdW-DF2's tests of this slab with Cl, CO and an adatom, a finer k-mesh than the energies' moved an energy of adsorption by up to 0.03 eV (1.5%), a wider cell (where the site was the same) by 0.02 eV (0.8%), and more held layers by 0.02 eV (0.9%), where the percentages are of those energies' mean size. ", "method": "Plane-wave PAW DFT in our DFT code. rev-vdW-DF2 made the structures and vibrations, from starts that learned potentials proposed, and r²SCAN+rVV10, optB88-vdW and RPBE are single points on those structures. optB88-vdW is close kin to rev-vdW-DF2, so their agreement shows little. RPBE has no dispersion, so it binds large fragments too weakly, to the slab and to each other. A star marks what is adsorbed. Energies are electronic, with no zero-point energy unless they say so. PET-MAD ran with D3 dispersion. The slab is Mo64, with its lowest 32 atoms held, in a cell of 1.12 nm² by 25 Å, with a dipole correction. Its k-mesh is 2×2 shifted for structures and 3×3 for energies, which are extrapolated from a Gaussian smearing of 0.2 eV. Each energy had a search for lower electronic states. rev-vdW-DF2's also tested for a magnet, and the other methods have spin only where it found one. In a bond or a structure the slab's atoms are marked (s) and the layer's (l), and z is from the slab's highest atom under the layer alone. Atoms count as bonded within 1.22 times the sum of their covalent radii plus 0.1 Å, and hollows of different stacking aren't told apart. Wavenumbers are with the slab held still, so by the reduced mass the stretch of a bond to one of its atoms is too low, by up to about half where that atom is much the lighter. The layer is held still too, so the stretch of a heavy atom's bond to one of its light atoms can be several times too low. The layer serves as the surface. Its atoms stay near their places in the lowest arrangement found in which all touch the slab, and none of the slab's moves by over about 1.8 Å. Each energy is taken against that layer alone. Whatever the equation names is added to the whole layer. Whether such a layer would form, or last at a process's temperature, isn't tested here. Each reactant and product is at its lowest found, in a cell of its own with the whole layer.", "the_layer_alone_in_rev-vdW-DF2": {"copies_by_their_bonds": {"Al to 3 Mo": 16}, "contacts_of_bonding_length_between_copies": {"Al–Al": 48}}, "search": "The learned potential PET-MAD began 18 scans and 40 guesses with the bonds half made, and refined the lowest. DFT tried 3 of its lowest paths, and a lower one may exist. Moves between sites are taken to be faster than the step.", "known_errors": ["Against 15 barriers of small molecules on Ru, Rh, Ir and NiAl, derived from measurements (three are those of functionals that match molecular beams, one of them RPBE), the mean absolute error was 0.41 eV (46% of the mean size) in rev-vdW-DF2, 0.50 (55%) in r²SCAN+rVV10, 0.35 (39%) in optB88-vdW and 0.16 (18%) in RPBE. On average rev-vdW-DF2 put the 7 from the gas 0.56 eV (77%) too low, the 5 splittings on the surface 0.29 eV (31%) too low and the 3 recombinations 0.28 eV (22%) too high. In rev-vdW-DF2, 29 differences between them of over 0.2 eV (0.87 on average) were 58% off, and 86% had the right sign. So rev-vdW-DF2 missed our pass mark (0.2 eV and 25%, with differences under 50% off and 85% right in sign). RPBE met it. Trends between faces are barely tested. No measured case had a halogen, a precursor or a large ligand, or was on Mo or a silicide.", "In all 26 whole reactions that were checked against tabulated enthalpies (of metal halides, carbonyls and RuO₄), all four methods put the way from the gaseous precursor to the film too far uphill, by a mean 1.6 to 1.9 eV a molecule (47% to 57% of the mean size). Their spread doesn't show this error, and how it's shared among the steps is unknown.", "That check is of clean faces. Among spectators only two values were checked, water's binding among O on Ru and CO's barrier to burning among O on Rh (with 0.44 of a layer, against the measured 0.5), and the mean absolute error was 0.18 eV (20% of the mean size) in rev-vdW-DF2, 0.33 (37%) in r²SCAN+rVV10, 0.18 (21%) in optB88-vdW and 0.27 (30%) in RPBE. These are too few for a pass.", "A lower arrangement may exist. A fragment that is no step's reactant has seldom had such a start.", "Of 161 random states and tops on covered faces, a search twice as long from another seed found one lower by over 0.1 eV for 29 (18%), by 1.12 eV at most, and only a higher one for 25. It found one for 1 of the 2 that had none.", "In 14 random cases with no spin in the narrower cells, VASP's r²SCAN+rVV10 gave the saddles' heights over their two ends within 0.008 eV of this program's on average (1.0% of their mean size), and 0.04 eV at worst."], "outcome": "The top is a saddle that was converged on DFT's forces, with a negative curvature along its mode. DFT relaxations from its two sides gave the structures before and after it. Those could stop at 0.05 eV/Å, so either may be a shelf and no true minimum.", "top_above_the_reactants_eV": {"covered": {"rev-vdW-DF2": 0.15, "r²SCAN+rVV10": 0.01, "optB88-vdW": 0.08, "RPBE": 0.14, "range": "0.14 eV, of values near zero (0.14 eV without RPBE)"}, "clean": {"rev-vdW-DF2": 0.2, "r²SCAN+rVV10": 0.24, "optB88-vdW": 0.18, "RPBE": 0.17}}, "top_above_the_free_molecule_eV": {"covered": {"rev-vdW-DF2": -3.33, "r²SCAN+rVV10": -3.85, "optB88-vdW": -3.43, "RPBE": -1.84, "range": "2.01 eV, 65% of their mean size (0.52 eV without RPBE)", "signs": "agree"}, "clean": {"rev-vdW-DF2": -5.16, "r²SCAN+rVV10": -5.58, "optB88-vdW": -5.1, "RPBE": -3.01}}, "rise_of_the_top_from_the_clean_face_eV": {"rev-vdW-DF2": 1.83, "r²SCAN+rVV10": 1.73, "optB88-vdW": 1.67, "RPBE": 1.17, "range": "0.66 eV, 41% of their mean size (0.16 eV without RPBE)", "signs": "agree"}, "rates": {"about": "By transition-state theory, at kT/h over the highest in free energy of the top and the two sides, with no tunnelling, diffusion or count of equivalent paths. Where two fragments meet, a constant is per site, and is to be multiplied by both coverages. The adsorbate's atoms vibrate harmonically on a rigid slab, with imaginary modes and those under 50 cm⁻¹ raised to that, which understates the entropy of what is loosely bound. They leave out the layer's own vibrations and the entropy of its arrangements. The products apart have no energy here, so no rise to them is counted.", "°C": [200, 300, 400], "forward": {"rev-vdW-DF2_zero_point_change_to_the_top_eV": -0.02, "rev-vdW-DF2_prefactor_over_the_top_at_300_°C_per_s": "8.4e+12", "log10_rate_constant_per_s": {"rev-vdW-DF2": [11.6, 11.8, 12.0], "r²SCAN+rVV10": [13.0, 13.0, 13.0], "optB88-vdW": [12.3, 12.5, 12.5], "RPBE": [11.7, 11.9, 12.1], "range": [1.4, 1.2, 1.0], "range_without_RPBE": [1.4, 1.2, 1.0]}}, "from_the_gas": {"about": "Of an ideal gas that is trapped at every collision, and then either leaves or takes this step, on 15 sites a nm².", "collisions_per_site_and_s_at_10_Pa": [5500.0, 5000.0, 4600.0], "log10_chance_per_collision": {"rev-vdW-DF2": [0.0, 0.0, 0.0], "r²SCAN+rVV10": [0.0, 0.0, 0.0], "optB88-vdW": [0.0, 0.0, 0.0], "RPBE": [0.0, 0.0, 0.0], "range": [0.0, 0.0, 0.0], "range_without_RPBE": [0.0, 0.0, 0.0]}}}, "in_rev-vdW-DF2": {"apart": {"MoOCl3*": "Mo to 4 Al; Cl to 1 Al (×2); O to 1 Al"}, "along_the_path": {"before": {"eV_against_the_top_on_the_structures_mesh": -0.16, "parting_Mo1–Cl2_Å": 2.54, "bonded": "Mo to 3 Al; Cl to 2 Al (×2); O to 2 Al"}, "top": {"eV_against_the_top_on_the_structures_mesh": 0.0, "parting_Mo1–Cl2_Å": 3.35, "bonded": "Mo to 3 Al; Cl to 1 Al; Cl to 2 Al; O to 2 Al"}, "after": {"eV_against_the_top_on_the_structures_mesh": -0.03, "parting_Mo1–Cl2_Å": 3.97, "bonded": "Mo to 3 Al; Cl to 1 Al; Cl to 2 Al; O to 2 Al"}}, "at_the_top": {"bonds_to_the_slab_Å": {"Mo1–Al(l)": [2.58, 2.62, 2.81], "Cl2–Al(l)": [2.25], "Cl3–Al(l)": [2.64, 2.73], "O5–Al(l)": [1.82, 1.89]}, "own_bonds_Å": {"Mo1–Cl3": 2.43, "Mo1–Cl4": 2.27, "Mo1–O5": 2.06}, "bader_charge_e": -3.38, "bader_charges_e": {"Mo1": 0.2, "Cl2": -0.81, "Cl3": -0.7, "Cl4": -0.53, "O5": -1.55}, "work_function_eV": {"the_layer_alone": 4.59, "with_it": 4.94}, "moment_of_the_cell_μB": 1.2, "wavenumbers_cm-1": "48i 46 54 68 83 97 105 121 173 249 261 325 378 405 543", "structure_Å": "Mo1 0.00 0.00 4.25; Cl2 3.23 0.89 4.33; Cl3 -1.80 -1.61 4.48; Cl4 -0.09 1.74 5.70; O5 0.95 -1.67 3.51; Al(l) -0.43 -1.93 2.25; Al(l) 1.17 0.88 2.08; Al(l) -1.45 0.73 2.24; Al(l) 4.00 0.71 2.22; Al(l) -3.28 -1.93 2.21; Al(l) 2.24 -1.79 2.23"}}, "doubts": ["Some of these results are doubtful; see the notes after them."], "notes_on_the_results": {"doubts": ["On PET-MAD 49 of 112 starts of MoOCl3* broke up, so it may split as it lands. Its state is only the lowest that stayed whole.", "In rev-vdW-DF2 1 of 5 starts of MoOCl3* on the clean face didn't stay as they were. The lowest of those became MoOCl2* + Cl*, 0.23 eV below the given state, which may be short-lived.", "On PET-MAD 60 of 64 starts of MoOCl3* on the clean face broke up, so it may split as it lands. Its state is only the lowest that stayed whole."]}, "run_times": ["a search for a fragment's layers with the learned potential PET-MAD (82 atoms): 610 s on 16 vCPUs (AMD EPYC).", "anneals by molecular dynamics, and relaxations with a learned potential, and not DFT (80 atoms): 119 s on one shared H100.", "relaxations with a learned potential, and not DFT (80 atoms): 1 s on one shared H100.", "rev-vdW-DF2 relaxation of a slab in our DFT code, 3 runs (80 atoms): 33 to 55 s each on 16 vCPUs (AMD EPYC).", "rev-vdW-DF2 single point on a slab in our DFT code, with a search for lower electronic states, 4 runs (80 to 85 atoms): 21 to 644 s each on 16 vCPUs (AMD EPYC, Intel Xeon).", "a search for a fragment's poses with the learned potential PET-MAD (85 atoms): 940 s on 16 vCPUs (AMD EPYC).", "a search for a step's saddles with the learned potential PET-MAD (85 atoms): 808 s on 16 vCPUs (AMD EPYC).", "rev-vdW-DF2 search for a saddle and its ends in our DFT code, with the learned potential PET-MAD choosing the steps (85 atoms): 2,079 s on 16 vCPUs (AMD EPYC).", "r²SCAN+rVV10 single point on a slab in our DFT code, with a search for lower electronic states, 2 runs (80 to 85 atoms): 193 to 355 s each on 16 vCPUs (AMD EPYC).", "optB88-vdW single point on a slab in our DFT code, with a search for lower electronic states, 2 runs (80 to 85 atoms): 53 to 209 s each on 16 vCPUs (AMD EPYC).", "RPBE single point on a slab in our DFT code, with a search for lower electronic states, 2 runs (80 to 85 atoms): 50 to 308 s each on 16 vCPUs (AMD EPYC, Intel Xeon).", "rev-vdW-DF2 force constants of an adsorbate by finite differences in our DFT code (85 atoms): 1,420 s on 16 vCPUs (Intel Xeon)."]}